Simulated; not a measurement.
{"formula": "TlGaSe2", "space_group": "I4/mcm", "property": "band gap", "method": {"name": "HSE06, without phonons or spin–orbit coupling, but for the values that name the coupling", "program": "dft", "known_error": "In our tests on 56 compounds of Tl, Pb or Bi, HSE06 without spin–orbit coupling missed the measured gap by 0.5 eV on average, and was usually too wide."}, "notes": ["The change that spin–orbit coupling makes to the gap is from HSE06 made self-consistent with it.", "In our tests on 16 gaps under 4 eV, HSE06 with the coupling was 0.2 eV narrower than measured on average, and it can be 1 eV narrower in an ionic crystal.", "Coordinates of k are in the reciprocal axes of the conventional cell.", "The remaining notes are on the crystal's structure and ground state.", "The measured crystal that matches it was made under high pressure, and may be only metastable at normal pressure."], "values": {"band_gap_eV": 0.93, "gap_type": "direct", "valence_top_at": "zone-boundary point k = (1, 0, 0)", "conduction_bottom_at": "zone-boundary point k = (1, 0, 0)", "least_direct_gap_eV": 0.93, "band_gap_with_spin_orbit_eV": 0.72, "least_direct_gap_with_spin_orbit_eV": 0.72}, "measured": ["Measured on TlGaSe2 (C2/c): band gap 1.93 eV.", "Measured on TlGaSe2 (monoclinic, C2/c): band gap 1.95 eV (indirect)."], "structure": {"cell": {"a": 8.025, "c": 6.42}, "sites": [["Tl", "4a", 0, 0, 0.25], ["Ga", "4b", 0, 0.5, 0.25], ["Se", "8h", 0.1613, 0.6613, 0]], "relaxed_in": "r²SCAN+rVV10", "starting_structure": "a measured one from the Crystallography Open Database"}, "ground_state": {"method": "r²SCAN+rVV10", "program": "dft", "energy_above_hull_meV_per_atom": 0, "band_gap_eV": 0.74, "band_gap_with_spin_orbit_eV": 0.53, "magnetic_order": "none"}, "run_times": {"this_property": ["HSE06 single point with band energies, 2 runs (8 atoms): 13 s (3×3×3 k-mesh, bands at 1 k-point) and 33 s (5×5×5 k-mesh, bands at 2 k-points) on 16 vCPUs (AMD EPYC).", "HSE06+SOC single point with band energies (8 atoms, 3×3×3 k-mesh, bands at 1 k-point): 90 s on 16 vCPUs (AMD EPYC).", "Together these used 36 vCPU-minutes."]}}